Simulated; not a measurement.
{"formula": "Nb4NiSi", "space_group": "P4/mcc", "property": "phonon spectrum", "method": {"name": "harmonic phonons by finite displacements in r²SCAN", "program": "The DFT code for the forces and phonopy 4.13 for the interpolation, with our own scripts for the force constants and sums", "known_error": "In our tests on crystals that r²SCAN makes metals without moments, the entropy at 298 K was typically 2% from the measured one and at worst 13% too low (13 crystals), the highest optical frequency at Γ, without any longitudinal shift, typically 4% and at worst 14% (14), and the zone's boundary wasn't tested."}, "notes": ["The force constants are from frozen waves at 7 distinct wavevectors, on a superlattice that is at least 15 Å across.", "The electrons are smeared by 0.15 eV, which weakens any anomaly that comes from the Fermi surface.", "The sums over the modes are given whether or not the crystal survives to each temperature, and leave out anharmonicity, thermal expansion and the electrons' part.", "The k-points can move a metal's low modes far: in our tests a denser mesh raised one by half in one metal, and made a large imaginary one real in another.", "An instability that the Fermi surface causes between the calculated wavevectors could be missed, as could a weak one to a uniform strain.", "The Debye temperature is that of a Debye spectrum with the same mean frequency, and can lie far from the usual one, which rests on the sound waves.", "The dispersion's lines are in the reciprocal axes of the conventional cell, and run from Γ up to the wave that doubles the primitive cell. A point with * is interpolated, which is least sure for the lowest branches, and can make a real mode imaginary.", "The remaining notes are on the crystal's structure and ground state.", "A real form can lie above another if it is made at high pressure or temperature. DFT can also misrank two forms, as r²SCAN puts rutile above anatase, and hcp Co above bcc."], "caution": "The crystal's structure or ground state is in some doubt; see the notes after the results.", "structure": {"cell": {"a": 6.219, "c": 4.947}, "sites": [["Nb", "8m", 0.1551, 0.3364, 0], ["Ni", "2a", 0, 0, 0.25], ["Si", "2c", 0.5, 0.5, 0.25]], "relaxed_in": "r²SCAN", "starting_structure": "a calculated one from the Materials Project"}, "values": {"has_imaginary_modes": false, "highest_frequency_cm-1": 442, "optical_frequencies_at_gamma_cm-1": [119, 119, 135, 135, 144, 153, 153, 159, 159, 162, 169, 172, 172, 175, 176, 186, 192, 195, 201, 210, 221, 226, 233, 233, 263, 263, 289, 296, 369, 369, 380, 380, 442], "frequencies_at_zone_boundary_cm-1": {"M": [74, 74, 102, 106, 119, 127, 133, 133, 147, 147, 156, 168, 168, 171, 171, 179, 186, 190, 192, 196, 196, 207, 207, 208, 214, 231, 231, 258, 258, 287, 303, 368, 368, 378, 378, 438], "X": [90, 91, 92, 95, 122, 128, 134, 142, 144, 144, 157, 158, 158, 166, 169, 174, 183, 186, 186, 187, 189, 199, 203, 212, 227, 234, 236, 263, 263, 288, 304, 366, 369, 376, 380, 440], "Z": [100, 100, 100, 100, 134, 134, 134, 134, 146, 146, 155, 155, 158, 158, 158, 158, 181, 181, 195, 195, 197, 197, 220, 220, 254, 254, 254, 254, 263, 263, 371, 371, 371, 371, 380, 380], "R": [114, 114, 117, 117, 132, 132, 132, 132, 136, 136, 146, 146, 170, 170, 180, 180, 180, 180, 187, 187, 199, 199, 206, 206, 252, 252, 257, 257, 263, 263, 369, 369, 372, 372, 381, 381], "A": [119, 119, 120, 120, 121, 121, 121, 121, 146, 146, 146, 146, 166, 166, 169, 169, 187, 187, 197, 197, 197, 197, 207, 207, 250, 250, 250, 250, 266, 266, 371, 371, 371, 371, 382, 382]}, "dispersion_cm-1": {"(ζ, 0, 0)": {"ζ = 0": [0, 0, 0, 119, 119, 135, 135, 144, 153, 153, 159, 159, 162, 169, 172, 172, 175, 176, 186, 192, 195, 201, 210, 221, 226, 233, 233, 263, 263, 289, 296, 369, 369, 380, 380, 442], "ζ = 1/4*": [49, 50, 83, 112, 125, 127, 130, 139, 141, 153, 156, 161, 166, 167, 170, 172, 175, 182, 186, 190, 195, 205, 208, 214, 226, 234, 235, 263, 263, 288, 300, 368, 369, 378, 380, 441], "ζ = 1/2": [90, 91, 92, 95, 122, 128, 134, 142, 144, 144, 157, 158, 158, 166, 169, 174, 183, 186, 186, 187, 189, 199, 203, 212, 227, 234, 236, 263, 263, 288, 304, 366, 369, 376, 380, 440]}, "(ζ, ζ, 0)": {"ζ = 0": [0, 0, 0, 119, 119, 135, 135, 144, 153, 153, 159, 159, 162, 169, 172, 172, 175, 176, 186, 192, 195, 201, 210, 221, 226, 233, 233, 263, 263, 289, 296, 369, 369, 380, 380, 442], "ζ = 1/4*": [59, 69, 110, 113, 117, 125, 126, 126, 147, 148, 153, 162, 168, 169, 171, 171, 178, 179, 187, 199, 201, 201, 206, 211, 223, 232, 235, 262, 262, 288, 302, 368, 368, 378, 379, 440], "ζ = 1/2": [74, 74, 102, 106, 119, 127, 133, 133, 147, 147, 156, 168, 168, 171, 171, 179, 186, 190, 192, 196, 196, 207, 207, 208, 214, 231, 231, 258, 258, 287, 303, 368, 368, 378, 378, 438]}, "(0, 0, ζ)": {"ζ = 0": [0, 0, 0, 119, 119, 135, 135, 144, 153, 153, 159, 159, 162, 169, 172, 172, 175, 176, 186, 192, 195, 201, 210, 221, 226, 233, 233, 263, 263, 289, 296, 369, 369, 380, 380, 442], "ζ = 1/4*": [60, 60, 103, 120, 120, 129, 129, 144, 144, 150, 151, 152, 152, 157, 171, 171, 178, 183, 189, 196, 201, 207, 211, 223, 224, 240, 240, 261, 261, 288, 322, 368, 368, 377, 377, 426], "ζ = 1/2": [100, 100, 100, 100, 134, 134, 134, 134, 146, 146, 155, 155, 158, 158, 158, 158, 181, 181, 195, 195, 197, 197, 220, 220, 254, 254, 254, 254, 263, 263, 371, 371, 371, 371, 380, 380]}}, "density_of_states": {"bin_width_cm-1": 25, "percent_of_modes": [0, 0, 1, 3, 9, 14, 15, 15, 9, 6, 7, 3, 1, 1, 9, 4, 1, 1]}, "mean_frequency_cm-1": 208, "mean_frequency_by_element_cm-1": {"Nb": 167, "Ni": 228, "Si": 353}, "debye_temperature_of_the_mean_frequency_K": 400, "widest_gap_cm-1": 0, "zero_point_energy_meV_per_atom": 38.7, "vibrational_free_energy_meV_per_atom": {"50 K": 39, "100 K": 36, "200 K": 22, "298 K": -3, "600 K": -119, "1000 K": -333}, "vibrational_entropy_J_per_K_mol_atoms": {"50 K": 1.6, "100 K": 7.6, "200 K": 19.5, "298 K": 28.1, "600 K": 44.7, "1000 K": 57.3}, "isochoric_heat_capacity_J_per_K_mol_atoms": {"50 K": 4.5, "100 K": 13.2, "200 K": 20.5, "298 K": 22.7, "600 K": 24.3, "1000 K": 24.7}, "isochoric_specific_heat_at_298_K_J_per_g_K": 0.297, "mean_on_site_force_constant_N_per_m": {"Nb": 168, "Ni": 190, "Si": 215}, "rms_displacement_along_one_axis_at_298_K_Å": {"Nb": 0.063, "Ni": 0.061, "Si": 0.063}, "rms_displacement_along_one_axis_at_0_K_Å": {"Nb": 0.035, "Ni": 0.037, "Si": 0.044}, "rms_displacement_by_axis_at_298_K_Å": {"Nb": {"c": 0.065, "perpendicular to c": 0.062}, "Ni": {"c": 0.057, "perpendicular to c": 0.063}, "Si": {"c": 0.058, "perpendicular to c": 0.065}}}, "measured": ["Measured: Debye temperature 415 K (calorimetric, heat capacity)."], "ground_state": {"method": "r²SCAN", "program": "dft", "energy_above_hull_meV_per_atom": 50, "magnetic_order": "none"}, "notes_on_the_results": {"notes": ["The zone's boundary is listed only where a wave doubles the cell. The softest mode there has 73% of its kinetic energy on Nb, 17% on Ni and 10% on Si, and moves the atoms mostly perpendicular to c. Si moves furthest.", "The spectrum has no gap wider than 6 cm⁻¹.", "The remaining notes are on the crystal's structure and ground state.", "The crystal lies 50 meV per atom above another structure of this formula, one from our own calculations in space group P4/nbm."]}, "run_times": {"this_property": ["r²SCAN single point (12 atoms, 512 k-points): 27 s on 4 vCPUs (AMD EPYC).", "r²SCAN single point, 38 runs: from 32 s (12 atoms, 512 k-points) to 3.8 min (48 atoms, 128 k-points) on 16 vCPUs (AMD EPYC), summing to 66 min.", "phonopy, phonon spectrum and thermal properties from given force constants (12 atoms): 2 s on 4 vCPUs (AMD EPYC).", "phonopy, phonon density of states from given force constants (12 atoms): 2 s on 4 vCPUs (AMD EPYC).", "phonopy, phonon dispersion from given force constants (12 atoms): 2 s on 4 vCPUs (AMD EPYC).", "Together these used 18 vCPU-hours."]}}